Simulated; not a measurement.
{"formula": "YInTe2", "space_group": "R-3m", "property": "band gap", "method": {"name": "HSE06, without phonons or spin–orbit coupling, but for the values that name the coupling", "program": "dft", "known_error": "In our tests on 27 semiconductors to which it gave under 1 eV, HSE06 missed the measured gap by 0.2 eV on average."}, "notes": ["The change that spin–orbit coupling makes to the gap is from HSE06 made self-consistent with it.", "In our tests on 16 gaps under 4 eV, HSE06 with the coupling was 0.2 eV narrower than measured on average, and it can be 1 eV narrower in an ionic crystal.", "Coordinates of k are in the reciprocal axes of the conventional cell."], "caution": "The crystal's structure or ground state is in some doubt; see the notes after the results.", "values": {"band_gap_eV": 0.23, "gap_type": "indirect", "valence_top_at": "zone-boundary point k = (0, 0, 1.5)", "conduction_bottom_at": "zone-boundary point k = (0, 0.5, 1)", "least_direct_gap_eV": 1.24, "least_direct_gap_at": "zone-boundary point k = (0, 0, 1.5)", "band_gap_with_spin_orbit_eV": 0.16, "least_direct_gap_with_spin_orbit_eV": 1.14}, "structure": {"cell": {"a": 4.377, "c": 24.05}, "sites": [["Y", "3a", 0, 0, 0], ["In", "3b", 0, 0, 0.5], ["Te", "6c", 0, 0, 0.2595]], "relaxed_in": "r²SCAN+rVV10", "starting_structure": "a calculated one, made by putting other elements into a structure from the Materials Project or the Crystallography Open Database and relaxing it with the learned potential PET-OMat"}, "ground_state": {"method": "r²SCAN+rVV10", "program": "dft", "energy_above_hull_meV_per_atom": 19, "band_gap_eV": 0.0, "band_gap_with_spin_orbit_eV": 0.0, "magnetic_order": "none"}, "notes_on_the_results": {"notes": ["The remaining notes are on the crystal's structure and ground state.", "The ground state's bands, in r²SCAN+rVV10, touch or overlap only slightly, and that functional can close a real gap."]}, "run_times": {"this_property": ["HSE06 single point with band energies (4 atoms, 108 k-points, bands at 2 k-points): 17 s on 16 vCPUs (Intel Xeon).", "HSE06+SOC single point with band energies (4 atoms, 108 k-points, bands at 1 k-point): 52 s on 16 vCPUs (AMD EPYC).", "Together these used 18 vCPU-minutes."]}}